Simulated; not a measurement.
{"material": "amorphous Al₀.₆Si₀.₄O₁.₇ on SiGe", "family": "amorphous insulators on silicon, germanium and other cubic channels", "design": {"channel": "SiGe", "host": "Al", "guest": "Si", "share": 0.4, "nitrogen": 0}, "what": "one cell of amorphous Al₀.₆Si₀.₄O₁.₇", "formula": "Al26O73Si17", "method": "Quenched from the melt with the learned potential PET-MAD, which also gave the vibrations, and relaxed with its cell in r²SCAN (our DFT code). The gap with vibrations is from one snapshot, so its difference from the gap at rest is noisy. A gap is at Γ. It passes over one filled level for every 20 anions, and up to as many empty ones that are spread over fewer than ten atoms. The optical permittivity is from r²SCAN in VASP.", "check_against_measurements": {"summary": "This method failed its check, against internal photoemission from one group on 12 channels and photoemission from seven groups on silicon. Between channels, a change in the insulator's conduction edge over the channel's valence edge was 0.68 eV off (root mean square), where 0.5 was allowed and predicting no change gives 0.70. A change of insulator was 0.69 eV off for electrons, against 0.64, and 0.87 for holes, against 0.92. Without silica, both were about twice as far off as predicting no change. Against internal photoemission, the conduction edges of insulators other than silica lay 0.5 eV too low on silicon, on average, and 0.5 eV too high on germanium. Barriers for holes were 0.7 eV too high on average, and Al₂O₃'s and HfO₂'s on silicon 0.9 to 2.3 eV too high. Nine of the alloy channels weren't compared, SiGe among them. The channel's gap, which the barrier for electrons subtracts, is unchecked, as are the density, the permittivity and the bonds.", "properties": {}}, "caveats": ["By our own rule, a cell is partly crystallised if its cations' strongest Bragg peak is over half a perfect crystal's. Glassy ones have 0.15 to 0.4 of it, and some lie between.", "The hybrid's gaps of these glasses can miss those of real films by about 2 eV either way. Silica's is 9.9 eV against a measured 8.9 (Afanas'ev and Stesmans, 2000)."], "quench_ps": 13.8, "partly_crystallised": false, "density_g_cm3": 2.478, "optical_permittivity_zz": 2.345, "gap_ev": {"r2scan": 5.022, "hse06": 6.112, "dielectric_dependent_pbe0": 8.668, "dielectric_dependent_pbe0_with_vibrations": 8.365}, "cations": {"Al": {"anions_around": 4.192, "median_bond_angstrom": 1.789}, "Si": {"anions_around": 4.0, "median_bond_angstrom": 1.618}}, "largest_force_left_ev_angstrom": 0.043, "structure_from_learned_potential": {"lattice_angstrom": [[11.64, 0.0, 0.0], [0.0, 11.64, 0.0], [0.0, 0.0, 11.64]], "sites_fractional": [["O", 0.2405, 0.813, 0.4198], ["O", 0.2096, 0.2966, 0.8443], ["O", 0.5197, 0.3534, 0.0443], ["O", 0.856, 0.1144, 0.0367], ["O", 0.6528, 0.9927, 0.0036], ["O", 0.8634, 0.0256, 0.2546], ["O", 0.9259, 0.8368, 0.4039], ["Si", 0.0253, 0.5041, 0.2946], ["O", 0.6821, 0.1396, 0.1733], ["O", 0.5658, 0.567, 0.4832], ["O", 0.6725, 0.7188, 0.9016], ["O", 0.0557, 0.8838, 0.2037], ["O", 0.6911, 0.3611, 0.8346], ["O", 0.2688, 0.4515, 0.6522], ["Al", 0.0509, 0.2963, 0.5635], ["O", 0.2354, 0.3743, 0.0957], ["Si", 0.1599, 0.5241, 0.607], ["Al", 0.1965, 0.413, 0.9619], ["O", 0.1494, 0.4565, 0.3145], ["O", 0.3179, 0.027, 0.5216], ["O", 0.9914, 0.243, 0.4242], ["Si", 0.2714, 0.1301, 0.5954], ["Si", 0.4993, 0.2532, 0.668], ["Al", 0.4017, 0.5989, 0.9344], ["Si", 0.3667, 0.9676, 0.1531], ["O", 0.7798, 0.6148, 0.1688], ["Al", 0.2429, 0.365, 0.2423], ["O", 0.0789, 0.4955, 0.9221], ["O", 0.4248, 0.8296, 0.1747], ["Al", 0.902, 0.6976, 0.4407], ["Al", 0.9553, 0.6181, 0.7159], ["Al", 0.3178, 0.3855, 0.7731], ["O", 0.8841, 0.2479, 0.2178], ["O", 0.7568, 0.4462, 0.5845], ["Si", 0.1161, 0.1694, 0.3828], ["O", 0.3139, 0.4843, 0.8901], ["Al", 0.3258, 0.9343, 0.4078], ["O", 0.0794, 0.0399, 0.3774], ["O", 0.5725, 0.1475, 0.7157], ["O", 0.5817, 0.4988, 0.26], ["Si", 0.7063, 0.1067, 0.6848], ["O", 0.9595, 0.3132, 0.9527], ["Al", 0.7823, 0.0207, 0.9373], ["O", 0.7577, 0.2858, 0.398], ["O", 0.0079, 0.6421, 0.3303], ["Al", 0.9755, 0.7906, 0.956], ["O", 0.47, 0.8669, 0.3964], ["O", 0.9902, 0.5048, 0.1595], ["O", 0.5315, 0.8803, 0.6922], ["Si", 0.5331, 0.8406, 0.2737], ["Al", 0.3349, 0.697, 0.1316], ["Al", 0.4799, 0.4456, 0.1516], ["Al", 0.7894, 0.7873, 0.8429], ["O", 0.673, 0.5841, 0.719], ["O", 0.0642, 0.4403, 0.5518], ["O", 0.2026, 0.6054, 0.5023], ["O", 0.7697, 0.069, 0.8005], ["Si", 0.5967, 0.6344, 0.8258], ["O", 0.1031, 0.8661, 0.9666], ["O", 0.4207, 0.5779, 0.0948], ["Al", 0.7153, 0.5977, 0.5516], ["Al", 0.2511, 0.8473, 0.9239], ["O", 0.7739, 0.6197, 0.4062], ["O", 0.368, 0.2238, 0.6289], ["O", 0.6451, 0.7622, 0.5411], ["O", 0.8558, 0.8851, 0.9416], ["Al", 0.7563, 0.446, 0.7363], ["Al", 0.4748, 0.507, 0.3719], ["O", 0.3911, 0.7327, 0.5714], ["O", 0.8774, 0.65, 0.5883], ["O", 0.1962, 0.2308, 0.2941], ["O", 0.8593, 0.5207, 0.9823], ["O", 0.6168, 0.9347, 0.2239], ["Si", 0.2949, 0.6979, 0.4686], ["O", 0.2716, 0.9484, 0.0531], ["Al", 0.5182, 0.7172, 0.4673], ["O", 0.467, 0.0533, 0.1144], ["Si", 0.6556, 0.8727, 0.6326], ["O", 0.3183, 0.7241, 0.9814], ["O", 0.9194, 0.4348, 0.352], ["Si", 0.8219, 0.1284, 0.1765], ["O", 0.5929, 0.7223, 0.3052], ["O", 0.3115, 0.9978, 0.2728], ["O", 0.5584, 0.3172, 0.5618], ["Si", 0.1239, 0.1911, 0.7877], ["O", 0.2049, 0.6936, 0.193], ["Si", 0.8919, 0.5833, 0.0999], ["O", 0.3917, 0.6401, 0.3804], ["O", 0.9022, 0.4783, 0.7769], ["Al", 0.1169, 0.9675, 0.0904], ["O", 0.4639, 0.6813, 0.8012], ["Al", 0.5635, 0.3787, 0.9057], ["O", 0.6904, 0.0015, 0.5906], ["O", 0.3887, 0.4128, 0.2796], ["O", 0.0725, 0.1048, 0.1071], ["O", 0.1008, 0.6079, 0.6989], ["O", 0.2065, 0.1045, 0.7141], ["Al", 0.6893, 0.6046, 0.2832], ["Al", 0.9727, 0.9487, 0.3213], ["Si", 0.881, 0.3027, 0.3459], ["Al", 0.7063, 0.3128, 0.534], ["O", 0.7698, 0.213, 0.624], ["Al", 0.9958, 0.1763, 0.0013], ["O", 0.0358, 0.2526, 0.7013], ["O", 0.464, 0.3369, 0.7822], ["Si", 0.9523, 0.4432, 0.9102], ["O", 0.7604, 0.8341, 0.7111], ["O", 0.2978, 0.8591, 0.7873], ["O", 0.5453, 0.5319, 0.9072], ["Si", 0.6058, 0.0342, 0.1238], ["Al", 0.0666, 0.7331, 0.2133], ["O", 0.9691, 0.7052, 0.0841], ["O", 0.1718, 0.2011, 0.5152], ["Al", 0.4105, 0.7996, 0.714], ["O", 0.0626, 0.1162, 0.8825], ["O", 0.9256, 0.7117, 0.8351]]}, "structure_after_r2scan": {"lattice_angstrom": [[11.609, 0.027, -0.128], [0.027, 11.73, -0.095], [-0.128, -0.095, 11.549]], "sites_fractional": [["O", 0.2401, 0.8151, 0.4212], ["O", 0.2125, 0.2969, 0.8425], ["O", 0.5223, 0.3554, 0.0432], ["O", 0.8533, 0.1143, 0.0342], ["O", 0.6523, 0.9872, 0.0054], ["O", 0.8653, 0.0261, 0.252], ["O", 0.9283, 0.8355, 0.3998], ["Si", 0.0244, 0.5034, 0.2954], ["O", 0.681, 0.1373, 0.1747], ["O", 0.5659, 0.5685, 0.485], ["O", 0.6731, 0.7222, 0.9023], ["O", 0.057, 0.8832, 0.2039], ["O", 0.6937, 0.3645, 0.8335], ["O", 0.2708, 0.453, 0.6505], ["Al", 0.0542, 0.3004, 0.5611], ["O", 0.2409, 0.3724, 0.0955], ["Si", 0.1615, 0.5269, 0.6074], ["Al", 0.2007, 0.4119, 0.9611], ["O", 0.1491, 0.4548, 0.3149], ["O", 0.3221, 0.0307, 0.5219], ["O", 0.9925, 0.2451, 0.4214], ["Si", 0.2725, 0.1332, 0.5947], ["Si", 0.5, 0.2567, 0.6678], ["Al", 0.4017, 0.5987, 0.9345], ["Si", 0.3666, 0.9664, 0.1536], ["O", 0.777, 0.6149, 0.1657], ["Al", 0.2432, 0.3637, 0.2432], ["O", 0.0796, 0.4915, 0.9252], ["O", 0.4235, 0.8293, 0.1745], ["Al", 0.9016, 0.6989, 0.4412], ["Al", 0.9572, 0.6153, 0.7176], ["Al", 0.3194, 0.3839, 0.7709], ["O", 0.8826, 0.248, 0.2154], ["O", 0.7552, 0.4456, 0.5838], ["Si", 0.1159, 0.1707, 0.3799], ["O", 0.315, 0.4834, 0.8894], ["Al", 0.3261, 0.9345, 0.4089], ["O", 0.0806, 0.0417, 0.3769], ["O", 0.5702, 0.1491, 0.7147], ["O", 0.5806, 0.4992, 0.2604], ["Si", 0.7028, 0.1059, 0.6838], ["O", 0.956, 0.3121, 0.953], ["Al", 0.7793, 0.0163, 0.9373], ["O", 0.7585, 0.2865, 0.3972], ["O", 0.0083, 0.6407, 0.3326], ["Al", 0.9744, 0.7883, 0.9597], ["O", 0.4703, 0.8661, 0.3983], ["O", 0.9876, 0.5033, 0.1592], ["O", 0.5354, 0.8767, 0.7], ["Si", 0.5331, 0.8401, 0.2752], ["Al", 0.3324, 0.6954, 0.1325], ["Al", 0.4768, 0.4444, 0.1516], ["Al", 0.7902, 0.785, 0.8418], ["O", 0.6742, 0.5858, 0.7207], ["O", 0.0649, 0.4434, 0.55], ["O", 0.2024, 0.6099, 0.5051], ["O", 0.7659, 0.0676, 0.8012], ["Si", 0.5966, 0.6353, 0.8276], ["O", 0.1018, 0.8629, 0.9667], ["O", 0.4186, 0.5769, 0.096], ["Al", 0.7164, 0.5972, 0.5499], ["Al", 0.2492, 0.845, 0.9239], ["O", 0.7734, 0.6213, 0.4047], ["O", 0.3656, 0.2302, 0.6317], ["O", 0.6455, 0.7625, 0.5414], ["O", 0.8561, 0.8836, 0.943], ["Al", 0.7561, 0.449, 0.7364], ["Al", 0.4751, 0.5083, 0.3723], ["O", 0.3928, 0.7351, 0.5725], ["O", 0.8786, 0.6496, 0.5886], ["O", 0.1952, 0.2307, 0.2918], ["O", 0.8584, 0.52, 0.9793], ["O", 0.6172, 0.9327, 0.2271], ["Si", 0.2943, 0.7, 0.4693], ["O", 0.2702, 0.9472, 0.0522], ["Al", 0.5175, 0.7174, 0.4675], ["O", 0.4666, 0.0502, 0.1157], ["Si", 0.6558, 0.872, 0.6345], ["O", 0.3159, 0.722, 0.9813], ["O", 0.9183, 0.4355, 0.3508], ["Si", 0.8215, 0.128, 0.1746], ["O", 0.5901, 0.7208, 0.3044], ["O", 0.3115, 0.9971, 0.2736], ["O", 0.5575, 0.3161, 0.5599], ["Si", 0.1248, 0.1928, 0.7853], ["O", 0.2035, 0.693, 0.1943], ["Si", 0.89, 0.5832, 0.0992], ["O", 0.3901, 0.6407, 0.3807], ["O", 0.9043, 0.4771, 0.775], ["Al", 0.1164, 0.9658, 0.0911], ["O", 0.4627, 0.6803, 0.8025], ["Al", 0.568, 0.3825, 0.9065], ["O", 0.6837, 0.9997, 0.5898], ["O", 0.3891, 0.4123, 0.2815], ["O", 0.0705, 0.102, 0.104], ["O", 0.1034, 0.6083, 0.7027], ["O", 0.2074, 0.106, 0.7117], ["Al", 0.6876, 0.6051, 0.2797], ["Al", 0.9738, 0.9486, 0.3205], ["Si", 0.8803, 0.3045, 0.344], ["Al", 0.7059, 0.3111, 0.5334], ["O", 0.7665, 0.2092, 0.6227], ["Al", 0.993, 0.1748, 0.9981], ["O", 0.0371, 0.2556, 0.6977], ["O", 0.4679, 0.3415, 0.7819], ["Si", 0.9524, 0.4407, 0.9103], ["O", 0.7654, 0.8371, 0.7107], ["O", 0.2982, 0.8586, 0.7887], ["O", 0.5482, 0.5348, 0.9098], ["Si", 0.6059, 0.03, 0.1261], ["Al", 0.0661, 0.7336, 0.2181], ["O", 0.967, 0.7039, 0.0872], ["O", 0.1739, 0.2044, 0.5133], ["Al", 0.4119, 0.7999, 0.7174], ["O", 0.0626, 0.1197, 0.8782], ["O", 0.925, 0.708, 0.8374]]}, "run_times": ["r²SCAN and HSE06 on the channel's crystal in our DFT code (8 atoms): 40 s on 16 vCPUs (AMD EPYC).", "melt, quench and vibrations of the glass with PET-MAD, 6 runs (116 atoms): 2,317 to 2,415 s each on 4 vCPUs (AMD EPYC).", "r²SCAN relaxation of the glass in our DFT code, 6 runs (116 atoms): 118 to 211 s each on 16 vCPUs (AMD EPYC, Intel Xeon).", "levels of the glass in our DFT code, once with HSE06 and twice with dielectric-dependent PBE0, 6 runs (116 atoms): 167 to 314 s each on 16 vCPUs (AMD EPYC, Intel Xeon).", "melt and quench of the insulator on the channel with PET-MAD, 10 runs (239 atoms): 990 to 1,347 s each on 16 vCPUs (AMD EPYC).", "r²SCAN relaxation of the stack in our DFT code, 10 runs (239 atoms): 164 to 600 s each on 16 vCPUs (AMD EPYC, Intel Xeon)."]}